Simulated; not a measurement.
{"material": "amorphous SiO₂/largely crystalline HfO₂ with an oxide layer of 50% La and 50% Ta", "family": "dipole layers between amorphous silica and largely crystalline hafnia", "design": {"dopant": "La", "codopant": "Ta", "share": 50}, "added_cations_1e14_per_cm2": {"La": 3.63, "Ta": 3.63}, "method": "Learned potentials made this structure. NEP89 quenched the two films, and PET-MAD relaxed them, and then, with every mass set to 25 u, melted the middle of the stack at 5000 K, held it at 3200 K for 4.5 ps, cooled it to 1400 K in 9 ps and then to 100 K, and relaxed it. r²SCAN at 500 eV (PAW, Γ point, dipole correction) then relaxed it for up to 12 steps, towards 0.12 eV/Å. Atoms tagged 0 stayed where the potentials put them, and those tagged 2 moved as one body. The undoped stacks' and crystalline oxides' values were calculated beforehand in the DFT code, with the same PAW files. A threshold shift is the vacuum step of a blank, which is the same stack with a layer of HfO₂, less this stack's.", "check_against_measurements": "This method missed its check: for six elements, differences between mean shifts were 0.32 V off, where 0.25 was allowed and predicting no change gives 0.44. That supports a large change's direction, and not its size. The other quantities are unchecked.", "limits": "There is no silicon channel, gate metal or fixed charge, and the layer was put at the interface by hand. The potentials have no explicit long-range electrostatics. PET-MAD's energies favour large dipoles more than r²SCAN's do, so it probably exaggerates differences between layers. The slab's free faces can set its gap. The melt's height is fixed by an assumed volume for each oxide, which the added thickness mostly repeats.", "note": "This is one small glass. Its step scatters from glass to glass by 0.6 to 1.2 V, depending on the layer, so only the mean of many is a prediction. A state's shares are as the DFT code divides it among the atoms, and another division would give other shares.", "zero_of_the_shifts": "The blank only adds HfO₂ to HfO₂, which should shift nothing, yet its vacuum step lies 0.26 ± 0.05 V from that of the stack with no layer, for an unknown cause. So the zero of these shifts is unsure by about that much, and those from the blank were mostly more negative than the measured ones.", "threshold_shift_of_all_cells_V": {"mean": -0.384, "standard_error": 0.066, "cells": 128, "mean_from_the_stack_with_no_layer": -0.119}, "r2SCAN": {"vacuum_step_hafnia_less_silica_eV": -0.72, "slab_gap_eV": 3.669, "highest_filled_state_shares": {"Si": 0.0, "O": 0.95, "Hf": 0.05, "La": 0.0, "Ta": 0.0}, "lowest_empty_state_shares": {"Si": 0.01, "O": 0.37, "Hf": 0.08, "La": 0.03, "Ta": 0.5}, "threshold_shift_V": -1.362, "largest_force_left_eV_per_angstrom": 0.075, "dopants": {"La": {"effective_coordination_number": 5.43, "oxygen_bond_angstrom": 2.463, "share_of_its_oxygens_on_Si": 0.7, "share_of_its_oxygens_on_Hf": 0.26}, "Ta": {"effective_coordination_number": 5.24, "oxygen_bond_angstrom": 1.953, "share_of_its_oxygens_on_Si": 0.2, "share_of_its_oxygens_on_Hf": 0.7}}, "Si_O_Si_bridges": 40, "oxygens_on_one_Si": 16, "O_O_bonds": 0}, "structure_from_the_learned_potentials": {"cell_angstrom": [10.5, 10.5, 29.0], "elements": "Si Si Si O O Si O Si O O O O O Si O Si O Si O O O Si O O Si O O O O O Si Si Si O Si Si O Si O O O O Si O Si O O O O O Si Si O O O Si Si O O O Si O O Si O O O O O O O O Hf O O O Hf O O O O O O O O O O O Hf Hf O O O O Hf O Hf Hf Hf Hf Hf O O O O Hf O Hf O Hf Hf O O O O Hf O O Hf O Hf Hf Hf O O Hf Hf O Hf Hf O O O O Hf O O O O O O O O O La Ta O O O O O O O O O La La O Ta O O O Ta O Ta O O La", "tags": "100000100111101010100010000011111100110000011010001111111110111101101000122212212212222111111221112121211212122211211122211221112212212111221221111111111111111111111111", "positions_angstrom": [[3.973, 6.1, 11.734], [4.351, 6.326, 8.594], [2.448, 8.462, 7.745], [2.838, 4.144, 5.905], [7.627, 9.33, 5.047], [5.653, 1.527, 7.495], [5.207, 0.717, 8.811], [7.677, 0.293, 5.742], [6.146, 0.677, 6.175], [0.38, 3.439, 13.905], [3.853, 0.235, 14.987], [3.981, 6.252, 10.137], [4.516, 7.5, 12.334], [7.079, 5.138, 5.848], [7.357, 0.641, 11.762], [1.261, 4.443, 6.155], [4.169, 2.622, 11.573], [0.442, 7.311, 6.096], [2.812, 9.502, 12.91], [1.574, 8.473, 6.362], [0.241, 3.421, 5.354], [9.214, 2.897, 5.67], [9.912, 8.741, 12.149], [8.537, 1.519, 5.011], [8.112, 7.9, 5.678], [5.745, 7.101, 8.436], [7.882, 7.853, 7.298], [10.353, 6.924, 7.547], [0.602, 1.942, 9.06], [9.99, 4.223, 9.976], [10.461, 7.77, 8.943], [8.202, 1.885, 11.204], [9.37, 5.66, 10.417], [0.081, 6.688, 10.131], [7.291, 6.694, 8.288], [4.309, 4.074, 6.584], [5.45, 9.698, 13.181], [5.247, 9.915, 14.827], [3.362, 9.729, 8.093], [4.557, 2.524, 6.896], [8.149, 4.062, 5.286], [8.451, 0.153, 7.16], [8.473, 1.536, 8.028], [4.334, 9.497, 10.672], [3.964, 10.451, 9.421], [7.405, 5.312, 7.439], [1.456, 8.49, 9.028], [3.285, 7.091, 7.66], [7.002, 2.208, 8.098], [9.685, 7.836, 5.243], [4.252, 9.074, 12.242], [9.71, 7.3, 12.841], [8.069, 6.298, 9.648], [5.003, 4.97, 12.344], [0.376, 6.548, 13.724], [0.435, 2.076, 13.044], [2.752, 2.4, 10.852], [8.715, 1.38, 9.677], [2.184, 3.659, 10.016], [4.376, 4.826, 8.018], [4.558, 3.468, 12.939], [9.533, 9.019, 9.225], [1.624, 1.974, 11.959], [0.766, 3.53, 9.134], [0.984, 4.418, 7.775], [2.861, 0.989, 10.011], [1.3, 8.541, 15.342], [9.368, 2.627, 7.268], [6.623, 0.108, 15.28], [7.318, 6.586, 5.113], [1.026, 5.926, 5.517], [5.529, 4.662, 5.658], [7.469, 0.449, 20.375], [3.526, 6.477, 22.166], [6.014, 1.231, 23.926], [3.527, 9.977, 22.168], [4.945, 2.921, 19.503], [6.056, 6.478, 21.969], [0.809, 6.473, 21.99], [9.78, 8.007, 20.284], [6.013, 4.729, 23.923], [3.214, 1.223, 23.986], [3.276, 10.201, 18.228], [8.454, 8.225, 23.989], [0.768, 4.724, 23.946], [6.014, 8.234, 23.919], [8.783, 2.97, 22.174], [10.069, 4.51, 20.42], [0.207, 6.259, 19.666], [2.229, 4.729, 17.579], [10.273, 9.675, 17.68], [1.663, 8.597, 19.527], [3.419, 6.145, 14.87], [6.056, 9.984, 21.965], [2.065, 6.474, 23.569], [6.757, 1.944, 19.374], [10.067, 6.913, 15.722], [10.495, 2.684, 19.452], [9.901, 1.222, 22.469], [10.173, 3.486, 16.21], [7.306, 9.975, 23.554], [1.807, 0.302, 16.408], [0.81, 9.975, 21.988], [1.056, 5.246, 15.854], [6.307, 5.892, 15.623], [2.065, 2.973, 23.569], [4.222, 8.364, 20.313], [9.898, 4.722, 22.472], [0.38, 7.159, 17.643], [7.306, 6.475, 23.556], [2.065, 9.974, 23.57], [8.783, 9.973, 22.172], [7.52, 9.749, 18.925], [6.943, 4.096, 17.726], [6.058, 2.973, 21.966], [2.801, 10.005, 20.167], [5.81, 2.983, 13.797], [1.536, 1.241, 19.257], [7.306, 2.972, 23.555], [3.214, 8.224, 23.985], [4.645, 4.727, 22.45], [1.939, 5.084, 13.959], [4.169, 6.612, 19.287], [0.81, 2.969, 21.987], [3.529, 2.976, 22.17], [1.64, 8.908, 17.554], [8.99, 8.47, 18.444], [4.765, 4.827, 20.202], [4.644, 8.228, 22.448], [4.646, 1.227, 22.449], [4.159, 5.184, 17.38], [0.769, 8.226, 23.946], [8.452, 4.722, 23.987], [5.034, 8.464, 15.485], [9.899, 8.225, 22.471], [0.282, 4.356, 18.149], [8.567, 2.696, 15.203], [9.643, 1.57, 12.146], [0.77, 1.226, 23.946], [8.456, 1.221, 23.988], [9.336, 1.249, 20.355], [8.784, 6.474, 22.177], [3.212, 4.726, 23.984], [2.226, 5.864, 19.308], [8.172, 10.063, 13.47], [2.035, 10.107, 14.634], [0.634, 0.732, 13.984], [9.489, 2.288, 17.726], [8.717, 7.644, 14.102], [1.764, 2.835, 16.596], [4.655, 1.994, 17.61], [4.31, 1.194, 20.365], [7.803, 3.366, 11.576], [3.194, 3.553, 13.795], [9.046, 5.984, 12.008], [0.297, 0.026, 10.286], [7.166, 1.844, 16.939], [8.677, 6.258, 18.764], [4.629, 6.698, 16.146], [2.479, 5.78, 12.188], [8.393, 7.654, 16.663], [3.334, 7.544, 17.464], [2.781, 1.565, 17.708], [5.902, 6.854, 18.072], [7.41, 5.848, 17.397], [2.918, 3.24, 18.836], [8.974, 5.202, 15.982], [7.546, 4.387, 13.73]]}, "structure_after_r2SCAN": {"cell_angstrom": [10.5, 10.5, 29.0], "elements": "Si Si Si O O Si O Si O O O O O Si O Si O Si O O O Si O O Si O O O O O Si Si Si O Si Si O Si O O O O Si O Si O O O O O Si Si O O O Si Si O O O Si O O Si O O O O O O O O Hf O O O Hf O O O O O O O O O O O Hf Hf O O O O Hf O Hf Hf Hf Hf Hf O O O O Hf O Hf O Hf Hf O O O O Hf O O Hf O Hf Hf Hf O O Hf Hf O Hf Hf O O O O Hf O O O O O O O O O La Ta O O O O O O O O O La La O Ta O O O Ta O Ta O O La", "tags": "100000100111101010100010000011111100110000011010001111111110111101101000122212212212222111111221112121211212122211211122211221112212212111221221111111111111111111111111", "positions_angstrom": [[3.81, 6.06, 11.716], [4.351, 6.326, 8.594], [2.448, 8.462, 7.745], [2.838, 4.144, 5.905], [7.627, 9.33, 5.047], [5.653, 1.527, 7.495], [5.185, 0.738, 8.815], [7.677, 0.293, 5.742], [6.146, 0.677, 6.175], [0.168, 3.462, 13.791], [3.701, 0.249, 14.864], [3.947, 6.23, 10.126], [4.286, 7.472, 12.335], [7.079, 5.138, 5.848], [7.237, 0.637, 11.737], [1.261, 4.443, 6.155], [4.06, 2.568, 11.64], [0.442, 7.311, 6.096], [2.664, 9.557, 12.747], [1.574, 8.473, 6.362], [0.241, 3.421, 5.354], [9.214, 2.897, 5.67], [9.843, 8.786, 12.095], [8.537, 1.519, 5.011], [8.112, 7.9, 5.678], [5.745, 7.101, 8.436], [7.882, 7.853, 7.298], [10.353, 6.924, 7.547], [0.568, 1.93, 9.044], [9.979, 4.208, 9.969], [10.467, 7.757, 8.946], [8.086, 1.866, 11.156], [9.361, 5.648, 10.396], [0.083, 6.67, 10.125], [7.291, 6.694, 8.288], [4.309, 4.074, 6.584], [5.319, 9.652, 13.127], [5.079, 9.902, 14.751], [3.362, 9.729, 8.093], [4.557, 2.524, 6.896], [8.149, 4.062, 5.286], [8.451, 0.153, 7.16], [8.473, 1.536, 8.028], [4.328, 9.444, 10.616], [3.949, 10.449, 9.418], [7.405, 5.312, 7.439], [1.46, 8.474, 9.03], [3.285, 7.091, 7.66], [7.002, 2.208, 8.098], [9.685, 7.836, 5.243], [4.12, 9.054, 12.182], [9.594, 7.342, 12.757], [8.075, 6.305, 9.63], [4.831, 4.941, 12.369], [0.229, 6.593, 13.663], [0.282, 2.088, 12.97], [2.68, 2.364, 10.855], [8.672, 1.351, 9.664], [2.176, 3.627, 9.988], [4.376, 4.826, 8.018], [4.375, 3.451, 12.997], [9.528, 8.996, 9.218], [1.49, 1.978, 11.904], [0.752, 3.515, 9.123], [0.984, 4.418, 7.775], [2.824, 0.952, 10.023], [1.169, 8.565, 15.208], [9.368, 2.627, 7.268], [6.447, 0.091, 15.235], [7.318, 6.586, 5.113], [1.026, 5.926, 5.517], [5.529, 4.662, 5.658], [7.089, 0.461, 20.2], [3.025, 6.612, 22.004], [5.512, 1.366, 23.764], [3.025, 10.112, 22.006], [4.55, 3.022, 19.423], [5.554, 6.612, 21.807], [0.307, 6.608, 21.828], [9.317, 8.181, 20.111], [5.511, 4.864, 23.761], [2.712, 1.358, 23.824], [2.882, 10.262, 18.17], [7.952, 8.36, 23.827], [0.266, 4.859, 23.784], [5.512, 8.369, 23.757], [8.281, 3.105, 22.012], [9.642, 4.678, 20.275], [-0.159, 6.432, 19.554], [1.886, 4.793, 17.519], [9.952, 9.711, 17.347], [1.209, 8.657, 19.372], [3.154, 6.184, 14.769], [5.554, 10.119, 21.803], [1.563, 6.609, 23.407], [6.321, 1.968, 19.306], [9.79, 6.882, 15.615], [10.116, 2.833, 19.392], [9.399, 1.357, 22.307], [9.878, 3.473, 16.135], [6.804, 10.11, 23.392], [1.62, 0.351, 16.254], [0.308, 10.11, 21.826], [0.77, 5.257, 15.76], [6.007, 5.9, 15.542], [1.563, 3.108, 23.407], [3.775, 8.483, 20.187], [9.396, 4.857, 22.31], [0.056, 7.223, 17.5], [6.804, 6.61, 23.394], [1.563, 10.109, 23.408], [8.281, 10.108, 22.01], [7.215, 9.929, 18.621], [6.641, 4.144, 17.659], [5.556, 3.108, 21.804], [2.257, 10.122, 20.059], [5.627, 2.986, 13.868], [1.118, 1.312, 19.164], [6.804, 3.106, 23.393], [2.712, 8.359, 23.823], [4.143, 4.862, 22.288], [1.714, 5.076, 13.886], [3.807, 6.73, 19.19], [0.309, 3.104, 21.825], [3.027, 3.111, 22.008], [1.346, 8.962, 17.381], [8.65, 8.581, 18.201], [4.335, 4.93, 20.09], [4.142, 8.363, 22.286], [4.144, 1.362, 22.287], [3.815, 5.22, 17.295], [0.268, 8.361, 23.784], [7.95, 4.856, 23.825], [4.803, 8.479, 15.442], [9.397, 8.36, 22.309], [-0.056, 4.404, 18.046], [8.33, 2.651, 15.086], [9.513, 1.577, 12.071], [0.268, 1.361, 23.784], [7.954, 1.356, 23.826], [8.909, 1.368, 20.216], [8.282, 6.609, 22.015], [2.71, 4.861, 23.822], [1.861, 5.975, 19.197], [8.082, 10.14, 13.49], [1.889, 10.125, 14.503], [0.447, 0.737, 13.887], [9.125, 2.36, 17.658], [8.555, 7.683, 13.979], [1.414, 2.857, 16.508], [4.285, 2.082, 17.508], [3.801, 1.324, 20.222], [7.668, 3.349, 11.503], [2.995, 3.546, 13.815], [8.969, 5.99, 11.958], [0.257, 0.006, 10.311], [6.828, 1.897, 16.861], [8.362, 6.368, 18.622], [4.338, 6.72, 16.069], [2.304, 5.69, 12.096], [8.072, 7.654, 16.489], [3.032, 7.607, 17.367], [2.435, 1.623, 17.641], [5.584, 6.889, 17.98], [7.09, 5.89, 17.289], [2.532, 3.307, 18.769], [8.676, 5.196, 15.859], [7.358, 4.381, 13.638]]}, "run_times": ["melt and quench of 2 cells with the learned potential PET-MAD, 64 runs (168 atoms): 2,310 to 6,753 s each on 4 vCPUs (AMD EPYC, Intel Xeon).", "r²SCAN relaxation, 128 runs (168 atoms): 128 to 709 s each on 16 vCPUs (AMD EPYC, Intel Xeon).", "HSE06 single point, 4 runs (168 atoms): 451 to 754 s each on 16 vCPUs (AMD EPYC)."]}